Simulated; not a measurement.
{"formula": "La4AuZn", "space_group": "Pnma", "property": "electric field gradients and quadrupole couplings", "method": {"name": "r²SCAN", "program": "dft", "known_error": "These runs use the DFT code's usual PAW data, as the ground state did."}, "notes": ["The gradients are for atoms at rest. Vzz is the tensor's principal value of largest size. A coupling is the size of eQVzz/h, for the isotope's tabulated quadrupole moment Q (Stone, IAEA, INDC(NDS)-0833, 2021). A site's number counts its element's sites in the structure's order.", "Spin–orbit coupling is left out, which can move the gradients at and beside Au. In our tests it moved some heavy elements' by next to nothing, and Bi's in Bi₂Se₃ by over half.", "The gradients are those of the magnetic state, whose order, uneven filling of the orbitals or slight distortion can give a site a gradient or an asymmetry that the structure's symmetry forbids. Where it makes a site's atoms differ, the largest is given. An NQR line leaves out the hyperfine field of that order, which would split it."], "caution": "Some of these results are doubtful; see the notes after them.", "values": {"sites": {"La1": {"Vzz_1e21_V_per_m2": -7.73, "asymmetry": 0.31, "isotope": "139La", "quadrupole_coupling_size_MHz": 38.5, "highest_NQR_line_MHz": 8.17}, "La2": {"Vzz_1e21_V_per_m2": 8.96, "asymmetry": 0.73, "isotope": "139La", "quadrupole_coupling_size_MHz": 44.6, "highest_NQR_line_MHz": 9.02}, "La3": {"Vzz_1e21_V_per_m2": -3.91, "asymmetry": 0.81, "isotope": "139La", "quadrupole_coupling_size_MHz": 19.5, "highest_NQR_line_MHz": 3.88}, "La4": {"Vzz_1e21_V_per_m2": 7.5, "asymmetry": 0.92, "isotope": "139La", "quadrupole_coupling_size_MHz": 37.3, "highest_NQR_line_MHz": 7.27}, "Au": {"Vzz_1e21_V_per_m2": -23.6, "asymmetry": 0.15, "Vzz_axis": "along b", "isotope": "197Au", "quadrupole_coupling_size_MHz": 312, "highest_NQR_line_MHz": 157}, "Zn": {"Vzz_1e21_V_per_m2": 2.57, "asymmetry": 0.55, "isotope": "67Zn", "quadrupole_coupling_size_MHz": 7.58, "highest_NQR_line_MHz": 2.16}}}, "structure": {"cell": {"a": 8.252, "b": 4.89, "c": 18.275}, "sites": [["La", "4c", 0.0497, 0.25, 0.0677], ["La", "4c", 0.0351, 0.25, 0.7853], ["La", "4c", 0.1377, 0.25, 0.3405], ["La", "4c", 0.1321, 0.25, 0.5602], ["Au", "4c", 0.2827, 0.25, 0.191], ["Zn", "4c", 0.2453, 0.25, 0.9313]], "relaxed_in": "r²SCAN", "starting_structure": "a calculated one from the Alexandria database"}, "ground_state": {"method": "r²SCAN", "program": "dft", "energy_above_hull_meV_per_atom": 41, "magnetic_order": "ferromagnetic", "kind_of_order_is_decided_in_this_method": false}, "notes_on_the_results": {"notes": ["By Löwdin's projections in the DFT code, Au's d orbitals hold 9.52 electrons, and dxy + dx²−y² − (dxz + dyz)/2 − dz² is −0.03, with z along the axis of Vzz. These counts move charge from anions to cations, so they compare only between sites with like neighbours, and to about 0.03 electron. A positive imbalance makes Vzz more positive, but uneven p orbitals, which aren't counted, often outweigh it.", "The gradient at Au is less sure than the known error says. Those of linear gold(I) were 11 to 38% too small, and those of square-planar gold(III) up to 1.9 mm/s off, most of all where the measured one is near zero.", "At La1, La2, La3, La4 and Zn, a coarser mesh of k-points may change the gradient by up to a quarter, or by 0.04 × 10²¹ V/m² where it is small.", "Where the asymmetry is near 1, Vzz's sign and axis say little.", "The remaining notes are on the crystal's structure and ground state.", "The magnetic order is undecided, since a rougher run with opposed spins, which are slight within the atomic spheres, ended near or below parallel spins and wasn't followed up. DFT often gives a metal weak moments that the real one lacks, so this one's may not be real."]}, "run_times": {"this_property": ["r²SCAN single point with electric field gradients (24 atoms, 264 k-points, spin-polarised): 28 min on 16 vCPUs (Intel Xeon).", "r²SCAN single point with electric field gradients on a coarser k-mesh as a check (24 atoms, 120 k-points, spin-polarised): 5.5 min on 16 vCPUs (Intel Xeon).", "r²SCAN single point (24 atoms, 120 k-points, spin-polarised): 4.2 min on 16 vCPUs (Intel Xeon).", "Together these used 10 vCPU-hours."]}}